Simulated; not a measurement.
{"material": "amorphous Sb₁₀Si₉Te₈₁", "family": "chalcogenide glasses", "design": {"Ge": 0, "As": 0, "Sb": 10, "Si": 9, "Ga": 0, "chalcogens": {"Te": 100}}, "nominal_atomic_percent": {"Sb": 10, "Si": 9, "Te": 81.0}, "method": "One small cell of this glass, which a learned potential quenched from the melt. r²SCAN-D3 in the DFT code relaxed the atoms without spin, in a cell whose volume the potential had set, and HSE06 was run on the result. A gap lies between a cell's highest filled and lowest empty levels at Γ. The gap without tail states leaves about four orbitals per hundred atoms out of each band. The formation energy is from the elements' crystals, with no correction. The quench is many orders of magnitude faster than any real melt's, and the glass has no hydrogen or pores, so a deposited film may be denser or lighter. This composition may crystallise or unmix when it is really melted. In tests r²SCAN-D3 lowered the potential's resting cells by 20 to 75 meV/atom, so the potential's structures are approximate. No glass with Sb and without Ge was compared with measurements. In such selenides this potential has given Sb four Se at 2.72 Å, where measured Ge–Ga–Sb–Se glasses have three at 2.58 Å, so this network may be its artefact.", "check_against_measurements": "None of these values has been checked against measurements.", "atoms_in_the_cell": {"Sb": 8, "Si": 7, "Te": 64}, "shows_crystalline_order": false, "formation_energy_ev_per_atom": 0.063, "r2scan_gap_ev": 0.338, "r2scan_gap_without_tail_states_ev": 0.968, "hse06_gap_ev": 0.518, "hse06_gap_without_tail_states_ev": 1.277, "relaxation": {"converged": true, "steps": 29, "energy_change_ev": -3.78, "largest_force_left_ev_per_angstrom": 0.054}, "structure_from_the_learned_potential": {"cubic_cell_side_angstrom": 14.119, "positions_angstrom": {"Sb": [[10.463, 3.626, 11.494], [11.221, 11.857, 4.88], [5.304, 9.339, 12.713], [7.063, 10.937, 3.349], [9.672, 8.89, 13.545], [13.974, 12.931, 4.668], [11.652, 7.839, 8.739], [7.784, 2.191, 0.076]], "Si": [[12.887, 13.668, 7.973], [5.109, 8.605, 5.912], [4.42, 10.729, 3.351], [9.376, 5.081, 8.236], [10.773, 13.277, 7.01], [13.492, 12.161, 1.279], [11.156, 11.644, 1.293]], "Te": [[3.647, 8.648, 2.108], [3.548, 12.861, 2.266], [3.605, 10.321, 9.761], [4.819, 3.674, 9.413], [8.888, 7.31, 9.323], [0.532, 7.44, 4.771], [2.395, 2.428, 8.76], [6.947, 13.317, 5.018], [3.021, 13.983, 4.816], [4.905, 7.613, 8.215], [11.884, 4.904, 8.372], [13.458, 2.827, 14.11], [11.746, 10.702, 9.876], [9.88, 1.119, 12.647], [1.121, 5.446, 11.632], [1.271, 5.484, 8.33], [4.997, 5.145, 6.81], [0.201, 11.703, 7.319], [3.286, 2.181, 1.234], [0.739, 8.216, 7.816], [11.778, 2.174, 4.953], [7.535, 9.141, 5.489], [5.288, 4.111, 1.504], [10.83, 9.248, 2.016], [3.805, 2.625, 5.048], [10.0, 11.708, 13.203], [8.556, 5.191, 13.07], [9.942, 5.422, 1.371], [1.264, 9.081, 10.667], [6.242, 2.697, 3.752], [3.762, 14.065, 8.254], [7.393, 10.04, 10.889], [0.327, 10.643, 3.073], [13.833, 1.656, 6.869], [9.633, 2.821, 2.256], [1.826, 9.562, 13.564], [6.612, 12.714, 7.667], [8.496, 5.12, 5.849], [12.648, 13.854, 10.481], [2.943, 6.088, 13.676], [5.222, 12.658, 13.529], [3.568, 10.583, 5.714], [8.32, 3.269, 9.615], [5.474, 1.959, 11.718], [9.676, 1.371, 6.564], [12.304, 8.301, 12.008], [4.504, 6.822, 4.22], [0.186, 6.595, 2.032], [7.0, 8.708, 0.814], [7.134, 13.645, 1.179], [10.853, 6.06, 4.728], [13.546, 2.293, 11.005], [13.796, 0.403, 2.059], [4.98, 6.609, 11.873], [12.89, 5.672, 13.151], [2.871, 1.869, 12.655], [9.444, 11.821, 8.579], [6.793, 12.759, 11.144], [11.135, 8.523, 5.982], [14.014, 3.923, 2.665], [2.765, 12.894, 10.558], [10.134, 13.418, 2.818], [0.778, 4.802, 5.586], [0.53, 11.995, 13.175]]}}, "structure_relaxed_by_dft": {"cubic_cell_side_angstrom": 14.119, "positions_angstrom": {"Sb": [[10.49, 3.998, 11.506], [11.428, 11.741, 5.03], [5.352, 9.327, 13.24], [6.831, 11.03, 2.858], [9.772, 9.205, 13.232], [14.114, 12.823, 4.831], [12.031, 7.725, 8.656], [7.199, 2.519, 13.671]], "Si": [[12.592, 13.703, 8.027], [5.48, 8.617, 5.596], [4.246, 10.545, 3.102], [9.075, 5.154, 8.298], [10.534, 13.214, 7.009], [13.627, 12.044, 1.492], [11.337, 11.541, 1.209]], "Te": [[3.475, 8.586, 1.652], [3.303, 12.724, 2.211], [3.844, 10.845, 10.02], [5.244, 3.605, 9.844], [9.162, 7.358, 9.452], [2.097, 6.594, 3.712], [2.352, 2.736, 9.507], [6.839, 13.966, 5.182], [4.049, 13.659, 4.797], [5.373, 7.704, 7.97], [11.49, 4.429, 7.97], [13.529, 2.69, 13.938], [12.025, 10.465, 9.565], [10.04, 1.73, 13.022], [0.86, 5.646, 11.394], [1.485, 5.607, 8.125], [5.395, 5.123, 7.039], [13.918, 11.556, 7.649], [2.863, 2.143, 1.812], [1.006, 8.311, 7.707], [11.436, 1.88, 4.896], [7.706, 9.71, 5.157], [4.891, 4.007, 1.389], [11.178, 9.067, 1.665], [3.274, 2.324, 5.082], [10.248, 12.03, 13.121], [8.923, 5.945, 13.07], [9.975, 5.284, 1.417], [1.888, 8.912, 10.34], [6.361, 3.208, 3.596], [2.571, 0.425, 8.055], [7.265, 9.842, 11.1], [0.244, 10.393, 3.238], [13.666, 1.441, 6.662], [8.848, 2.85, 2.378], [1.43, 9.194, 13.722], [6.655, 13.262, 7.903], [8.101, 5.09, 5.989], [12.648, 14.073, 10.512], [2.642, 6.003, 13.63], [5.29, 12.717, 13.644], [3.521, 10.201, 5.486], [8.157, 3.235, 9.718], [5.256, 1.52, 11.846], [9.346, 1.285, 6.621], [12.331, 8.444, 11.879], [5.201, 6.884, 3.835], [13.643, 6.465, 2.298], [7.359, 8.862, 1.085], [7.056, 0.093, 1.037], [11.35, 5.39, 5.356], [13.43, 2.563, 10.493], [13.908, 0.3, 2.433], [5.144, 6.509, 12.569], [12.647, 5.708, 12.978], [2.165, 2.094, 13.205], [9.05, 11.796, 8.485], [6.881, 12.637, 11.292], [11.528, 8.167, 5.838], [13.518, 3.714, 2.48], [2.501, 13.16, 10.529], [10.072, 12.938, 2.904], [1.355, 4.54, 5.444], [0.985, 11.944, 13.56]]}}, "run_times": ["a learned potential's quench at 0.5 K/ps in LAMMPS, 4 melts to a run, 4 runs (400 atoms): 4,262 to 5,106 s each on 4 vCPUs (AMD EPYC).", "a learned potential's quench of 6 small cells in LAMMPS (79 atoms): 157 s on 4 vCPUs (AMD EPYC).", "r²SCAN-D3 relaxation, 6 runs (79 atoms): 195 to 708 s each on 16 vCPUs (AMD EPYC, Intel Xeon).", "r²SCAN-D3 single point, 6 runs (79 atoms): 8 to 52 s each on 16 vCPUs (AMD EPYC, Intel Xeon).", "HSE06 single point, 6 runs (79 atoms): 25 to 56 s each on 16 vCPUs (AMD EPYC, Intel Xeon)."]}